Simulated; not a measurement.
{"formula": "LaRh2P2", "space_group": "I4/mmm", "property": "relaxed structure and formation energy", "method": {"name": "r²SCAN", "program": "dft", "known_error": "On compounds other than oxides and halides in our tests, it missed measured formation enthalpies by 0.06 eV per atom and volumes by 1.6% on average. Its competing phases and elements may have used any of our builds. Put on one zero, their energies agreed within 0.13 meV per atom in nine of ten, but about one magnetic run in fifty ended in another state."}, "notes": ["A learned potential took the relaxation's first steps, and DFT finished it. No distortion of lower symmetry was looked for, except any that an order of spins or orbitals brings, so the crystal may be unstable against one.", "The hull is built from a list of measured and predicted phases of these elements, in the same method. Most of those were relaxed by a learned potential and then loosely by DFT, which in a few left the potential's cell as it was.", "In our tests the cohesive energies of 22 transition metals missed by 0.4 eV per atom on average, and a compound carries its elements' errors in proportion.", "The states at the Fermi level are averaged over about 0.1 eV.", "A label such as Rh1 counts that element's sites, in the structure's order.", "The formation energy is relative to double hcp La, fcc Rh and black P (measured enthalpies usually start from red P or else from white P, which lies higher)."], "values": {"formation_energy_eV_per_atom": -1.234, "energy_above_hull_meV_per_atom": 2, "cohesive_energy_eV_per_atom": 5.55, "band_gap_eV": 0.0, "states_at_fermi_level_per_eV_per_atom": 0.43, "unenhanced_sommerfeld_coefficient_mJ_per_K2_per_mol_of_atoms": 1.02, "density_g_per_cm3": 7.95, "volume_Å3_per_atom": 16.99, "magnetic_order": "none", "dimensions_of_bonding": 3, "is_polar": false, "nearest_neighbours_Å": {"Rh–P": 2.34, "La–P": 3.15}, "neighbours": {"La": "8 P (4 at 3.15 and 4 at 3.19 Å) and 9 Rh (4 at 3.20, 4 at 3.27 and 1 at 3.44 Å)", "Rh1": "4 P at 2.51 Å, 4 Rh at 2.97 Å and 4 La at 3.20 Å", "Rh2": "5 P (4 at 2.34 and 1 at 2.40 Å) and 5 La (4 at 3.27 and 1 at 3.44 Å) [distorted RhP₅ square pyramid]", "P1": "4 Rh at 2.34 Å and 4 La at 3.19 Å", "P2": "5 Rh (1 at 2.40 and 4 at 2.51 Å), 1 P at 2.74 Å and 4 La at 3.15 Å"}, "lowest_mixture_of_other_formulas": [{"formula": "Rh2P", "space_group": "Fm-3m", "share_of_atoms": 0.6, "formation_energy_eV_per_atom": -0.844, "structure_is_from": "the Materials Project"}, {"formula": "LaP", "space_group": "Fm-3m", "share_of_atoms": 0.4, "formation_energy_eV_per_atom": -1.823, "structure_is_from": "the Materials Project"}], "energy_above_that_mixture_meV_per_atom": 2}, "structure": {"cell": {"a": 4.2, "c": 19.265}, "sites": [["La", "4e", 0, 0, 0.1254], ["Rh", "4c", 0, 0.5, 0], ["Rh", "4e", 0, 0, 0.3041], ["P", "4d", 0, 0.5, 0.25], ["P", "4e", 0, 0, 0.4289]], "relaxed_in": "r²SCAN", "before_relaxation": {"source": "a calculated one from the Alexandria database", "space_group": "I4/mmm", "cell": {"a": 4.209, "c": 19.375}, "sites": [["La", "4e", 0, 0, 0.1256], ["Rh", "4c", 0, 0.5, 0], ["Rh", "4e", 0, 0, 0.3046], ["P", "4d", 0, 0.5, 0.25], ["P", "4e", 0, 0, 0.4284]]}}, "notes_on_the_results": {"notes": ["Through its 8 P, La shares faces with 4 La and 5 Rh, edges with 4 La and 4 Rh, and corners with 4 La and 12 Rh. Through its 4 P, Rh1 shares edges with 4 La and 6 Rh, and corners with 8 La and 4 Rh (Rh–P–Rh 123°). Through its 5 P, Rh2 shares faces with 5 La, edges with 4 Rh, and corners with 4 La and 8 Rh (Rh–P–Rh 123 to 127°).", "Another structure of this formula, one from the Materials Project in space group P4/nmm, is level with the crystal, and has nearly the same volume.", "No lower state came from starting with parallel or opposed spins."]}, "run_times": {"relaxation_and_ground_state": ["The learned potential PET-MAD, first guess at the structure, which DFT may not use (10 atoms): 11 s on 4 vCPUs (AMD EPYC).", "r²SCAN single point, 9 runs: from 8 s (10 atoms, 200 k-points, light settings) to 32 s (20 atoms, 100 k-points, spin-polarised, light settings) on 4 vCPUs (AMD EPYC), summing to 2.3 min.", "r²SCAN single point, 2 runs (20 atoms, 100 k-points, spin-polarised, light settings): 17 to 32 s each on 16 vCPUs (AMD EPYC).", "r²SCAN relaxation (10 atoms, 243 k-points, 4 steps): 6 s on 16 vCPUs (AMD EPYC).", "r²SCAN single point with band energies (10 atoms, 256 k-points, bands at 157 k-points): 10 s on 16 vCPUs (AMD EPYC).", "Together these used 27 vCPU-minutes."]}}